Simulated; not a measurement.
{"subject": "The resistance of narrow polycrystalline lines, built up from calculated scattering by phonons, walls and grain boundaries", "material": "MoSi2", "structure_type": "C11b", "space_group": "I4/mmm (139)", "assumed_line": "The line is assumed, and isn't taken from a real process. It fills a rectangular trench twice as deep as it's wide, at 295 K. Any liner covers both sides and the floor, and carries no current. The conductor is pure and fully ordered. Its grains are randomly oriented, each fills the whole section, and they meet on flat boundaries at right angles to the line. Unless stated, a grain is as long as the conductor is wide, and all four walls scatter every electron diffusely. What liner a conductor really needs isn't calculated.", "method": {"phonons": "Plane-wave PAW DFT, in r²SCAN, PBEsol and LAK (the meta-GGA of Lebeda, Aschebrock and Kümmel), of which the first is the main method. Each functional that has a value relaxed the perfect crystal at 0 K, without spin–orbit coupling, and the linearised Boltzmann equation was solved with its harmonic phonons and their couplings. That leaves out thermal expansion, anharmonicity, point defects, and scattering by other electrons or by spins. The program warns that its PAW datasets aren't fitted to LAK, but in five crystals ones made in the run, with relaxed cores, changed that bulk resistivity by under 0.3%.", "walls": "The section was then solved on the bulk's Fermi surface in the relaxation-time approximation, with each state's transport time from the nearest patch of that solution. Resistivities are averaged over 192 orientations, as for long grains in series. Surface states, confinement and changes of width along the line are left out, so a conductor under 5 nm wide gets no value.", "boundaries": "A boundary's specific resistance is from its Landauer transmission at 300 K in the same functional, less the perfect crystals' ballistic resistance, on a structure that r²SCAN relaxed at its own lattice from learned potentials' proposals. The mean is over clean, asymmetric, high-angle boundaries, drawn at random from those that fit a small cell. So it has no twin, low-angle boundary or impurity, unlike a real line's. The search may have missed a boundary's lowest form. All methods share a conductor's boundaries, so their agreement leaves out that sample's error.", "sum": "That mean, divided by the grains' length, is added to the single crystals' resistivity, by Matthiessen's rule. The resistance is that sum divided by the conductor's area inside any liner. Nothing is fitted to a measurement. In a test of that rule, free electrons with four metals' paths were traced through planes of the same transmission in a 12 nm trench. The lines came out about 3 to 13% over the sum if the planes passed all angles alike, most of all copper's, and 8 to 13% under it if they were smooth thin barriers, which reflect more at grazing angles.", "runs": "The table of runs leaves out the boundaries', the faces' and any other conductor's."}, "lab_checks": {"whole_lines": "No whole line was compared with a measurement. Its parts' methods were, on some conductors, and their errors carry over, not necessarily alike in each conductor.", "bulk": "This method missed its lab check. At room temperature the main method differed from the measured phonon-limited resistivities of 10 compounds by a factor of 1.6 on average (7 too low). Studies of one compound can differ by 70%. It differed from 16 less certain values, most of which include defects' resistance, by a factor of 1.9 on average (15 too low).", "diffuse_walls": "This model passed its lab check on elemental metals' films. With diffuse faces the main method differed from 16 measured rises in resistivity of thin single-crystal films, of 6 elemental metals and nearly all from one laboratory, by 39% on average (12 too low), where our limit for passing is 50%, and gave about half of the one magnet's. It differed from 12 less certain values by a factor of 1.5 on average. An earlier study of this model missed a stricter limit on more films. Lines are unchecked. No compound has a firm check.", "elements'_general_boundaries": "This method missed its lab check. As a share of what measured polycrystals show for each boundary crossed, which is itself uncertain by up to twofold, the median resistance of three to five clean general boundaries was about 110% in Al, 30% in Cu and 30% in Ni. Against less certain measurements it was about 110% in Ag, 50% in Au and 90% in Mo. In Zn the search gave too few boundaries to compare. Earlier studies by this method missed too, as real boundaries in bulk metals resisted more than the calculated ones.", "elements'_coincidence_boundaries": "This method missed its lab check. As a share of what measured polycrystals show for each boundary crossed, which is itself uncertain by up to twofold, the median resistance of clean coincidence boundaries was about 90% in Al, 20% in Cu and 20% in Ni. Against less certain measurements it was about 50% in Au and 80% in Mo. Aluminium's coherent twin resisted 9 times as much as in its one measurement, in each of two programs. Earlier studies by this method missed too, as real boundaries in bulk metals resisted more than the calculated ones.", "compounds'_boundaries": "We found no usable measurement of the resistance of a boundary or fault in such a compound. On elemental metals' clean boundaries this method missed its lab check, as in earlier studies, since real polycrystals resisted up to several times as much."}, "our_tests": "In r²SCAN, this crystal's films and square lines of 5 to 20 nm on the Cartesian axes differ by up to 3.5% between the relaxation-time approximation and a fuller solution.", "doubts": ["Some of these results are doubtful; see the notes after them."], "calculated_inputs": {"r²SCAN": {"bulk_resistivity_averaged_over_directions_uOhm_cm": 16.1, "bulk's_current_weighted_mean_free_path_nm": {"along a": 38.0, "along c": 42.1}, "boundaries_calculated": 14, "their_mean_specific_resistance_fOhm_m2": 30.5, "its_standard_error_percent": 13.0, "their_least_and_most_fOhm_m2": [12.9, 68.2]}, "PBEsol": {"bulk_resistivity_averaged_over_directions_uOhm_cm": 15.7, "bulk's_current_weighted_mean_free_path_nm": {"along a": 35.8, "along c": 34.9}, "boundaries_calculated": 14, "their_mean_specific_resistance_fOhm_m2": 24.7, "its_standard_error_percent": 10.0, "their_least_and_most_fOhm_m2": [12.0, 47.0]}, "LAK": {"bulk_resistivity_averaged_over_directions_uOhm_cm": 17.8, "bulk's_current_weighted_mean_free_path_nm": {"along a": 36.8, "along c": 45.6}, "boundaries_calculated": 14, "their_mean_specific_resistance_fOhm_m2": 39.0, "its_standard_error_percent": 17.0, "their_least_and_most_fOhm_m2": [14.4, 106]}}, "trench_widths_nm": [6, 8, 10, 12, 15, 20, 30, 50], "resistivity_with_no_liner_in_r²SCAN_by_width_uOhm_cm": {"phonons": 16.1, "walls": [75.9, 57.0, 45.6, 38.0, 30.3, 22.5, 14.8, 8.54], "boundaries": [508, 381, 305, 254, 203, 152, 102, 60.9], "whole": [600, 454, 366, 308, 249, 191, 132, 85.5]}, "resistance_by_width_Ohm_per_um": {"with no liner": {"r²SCAN": [83300, 35400, 18300, 10700, 5540, 2390, 735, 171], "PBEsol": [68700, 29300, 15200, 8860, 4610, 1990, 617, 145], "LAK": [104000, 44400, 22900, 13400, 6920, 2970, 911, 210]}, "with a 0.5 nm liner": {"r²SCAN": [124000, 47400, 23000, 12900, 6430, 2660, 789, 178], "PBEsol": [102000, 39100, 19000, 10700, 5340, 2220, 662, 151], "LAK": [155000, 59400, 28800, 16100, 8030, 3320, 979, 219]}, "with a 1 nm liner": {"r²SCAN": [null, 66000, 29600, 15800, 7530, 2990, 850, 186], "PBEsol": [null, 54400, 24500, 13100, 6250, 2490, 713, 158], "LAK": [null, 82800, 37100, 19800, 9410, 3720, 1050, 229]}, "with a 2 nm liner": {"r²SCAN": [null, null, 54600, 25500, 10700, 3830, 993, 203], "PBEsol": [null, null, 45000, 21000, 8900, 3190, 831, 172], "LAK": [null, null, 68600, 31900, 13500, 4790, 1230, 250]}}, "in_a_12_nm_trench_with_a_1_nm_liner": {"resistance_by_the_grains'_length_Ohm_per_um": {"a third of the conductor's width": {"r²SCAN": 42300, "PBEsol": 34600, "LAK": 53700}, "the conductor's width": {"r²SCAN": 15800, "PBEsol": 13100, "LAK": 19800}, "three times the conductor's width": {"r²SCAN": 7000, "PBEsol": 5940, "LAK": 8520}, "endless": {"r²SCAN": 2590, "PBEsol": 2360, "LAK": 2880}}, "range_across_methods_at_the_usual_length_as_percent_of_their_mean": 41.0}, "in_a_12_nm_trench_with_calculated_walls": {"method": "DFT gave the Bloch states' reflections at one face under a thin layer, which a learned potential quenched and DFT relaxed, and from those the share of their drift that a thick film loses there (1 for a diffuse face). One minus that is taken as Fuchs' specularity on all four walls of every grain, whatever their orientations, and a loss over 1 is extrapolated. That is only a rough guide, above all where the conductor is narrower than its mean free path.", "lab_check": "This method missed its lab check. The main method differed from 14 measured rises in resistivity of thin single-crystal films, of 6 elemental metals, by a factor of 1.8 on average (all too low), with a guessed roughness or cover and the other face diffuse. In the one magnet it was over fourfold too low. It differed from 12 measured effects of covering or roughening a face by a factor of 2.0 on average, and on differences between one metal's covers did hardly better than predicting none. Nearly all of those measurements are from one laboratory. No compound has a firm check. Earlier calculations of scattering at faces missed too.", "walls": [{"face": "MoSi2(110), under a thin quenched layer of SiO2", "trench_has": "no liner", "no_result": "That face has no value in these methods."}, {"face": "MoSi2(110), under a thin quenched layer of TiN", "trench_has": "a 1 nm liner", "no_result": "That face has no value in these methods."}]}, "against_copper": {"about": "Copper's line is calculated likewise, in the same trench and functional, from 24 boundaries. Where a ratio stays near 1, a small error moves the widths a long way. Copper's calculated boundaries resist several times less than measured polycrystals imply, and some other metals' came nearer, so a comparison may well favour copper. An equal error in two conductors wouldn't cancel.", "with no liner, against copper with a 2 nm liner, in trenches of 9 to 50 nm": {"resistance_over_copper's_in_r²SCAN_by_width": [null, null, 16.9, 20.1, 23.2, 25.7, 26.9, 25.4], "trench_widths_at_which_it_resists_less_nm": {"r²SCAN": "none", "PBEsol": "none", "LAK": "none"}, "those_in_r²SCAN_if_boundaries_resisted_three_times_as_much": {"in both": "none", "in copper alone": "none"}}, "with a 0.5 nm liner, against copper with a 2 nm liner, in trenches of 9 to 50 nm": {"resistance_over_copper's_in_r²SCAN_by_width": [null, null, 21.3, 24.3, 26.9, 28.7, 28.9, 26.4], "trench_widths_at_which_it_resists_less_nm": {"r²SCAN": "none", "PBEsol": "none", "LAK": "none"}, "those_in_r²SCAN_if_boundaries_resisted_three_times_as_much": {"in both": "none", "in copper alone": "none"}}, "with a 1 nm liner, against copper with a 2 nm liner, in trenches of 9 to 50 nm": {"resistance_over_copper's_in_r²SCAN_by_width": [null, null, 27.4, 29.8, 31.5, 32.2, 31.1, 27.6], "trench_widths_at_which_it_resists_less_nm": {"r²SCAN": "none", "PBEsol": "none", "LAK": "none"}, "those_in_r²SCAN_if_boundaries_resisted_three_times_as_much": {"in both": "none", "in copper alone": "none"}}, "with no liner, against copper with a 1 nm liner, in trenches of 7 to 50 nm": {"resistance_over_copper's_in_r²SCAN_by_width": [null, 26.4, 29.0, 30.4, 31.5, 31.8, 30.5, 27.2], "trench_widths_at_which_it_resists_less_nm": {"r²SCAN": "none", "PBEsol": "none", "LAK": "none"}, "those_in_r²SCAN_if_boundaries_resisted_three_times_as_much": {"in both": "none", "in copper alone": "none"}}, "with a 1 nm liner, against copper with a 1 nm liner, in trenches of 7 to 50 nm": {"resistance_over_copper's_in_r²SCAN_by_width": [null, 49.1, 46.9, 45.1, 42.8, 39.8, 35.3, 29.5], "trench_widths_at_which_it_resists_less_nm": {"r²SCAN": "none", "PBEsol": "none", "LAK": "none"}, "those_in_r²SCAN_if_boundaries_resisted_three_times_as_much": {"in both": "none", "in copper alone": "none"}}}, "conventional_cell_by_method": {"r²SCAN": {"a_A": 3.2018, "c_A": 7.8181}, "PBEsol": {"a_A": 3.1904, "c_A": 7.8209}, "LAK": {"a_A": 3.2162, "c_A": 7.8533}}, "primitive_cell_in_r²SCAN": {"vectors_A": [[-1.6009, 1.6009, 3.9091], [1.6009, -1.6009, 3.9091], [1.6009, 1.6009, -3.9091]], "fractional_sites": [["Mo", 0.0, 0.0, 0.0], ["Si", 0.3353, 0.3353, 0.0], ["Si", 0.6647, 0.6647, 0.0]]}, "notes_on_the_results": {"doubts": ["At 5 of its 14 boundaries over a quarter of the channels find none across at the same wavevector of the cell, so boundaries with no short repeat may resist quite differently.", "At 14 of its 14 boundaries, in one method or more, a crystal has few channels. ", "At 1 of its 14 boundaries, in one method or more, the sum over k-points may be over 5% off."]}, "run_times": ["r²SCAN relaxation of the crystal, with a search for lower electronic states, in the DFT code (3 atoms): 209 s on 16 vCPUs (AMD EPYC).", "PBEsol relaxation of the crystal, with a search for lower electronic states, in the DFT code (3 atoms): 33 s on one H200.", "LAK relaxation of the crystal, with a search for lower electronic states, in the DFT code (3 atoms): 136 s on 32 vCPUs (AMD EPYC).", "r²SCAN phonons and phonon-limited resistivity, in the DFT code (3 atoms): 741 s on 32 vCPUs (AMD EPYC).", "PBEsol phonons and phonon-limited resistivity, in the DFT code (3 atoms): 627 s on 32 vCPUs (AMD EPYC).", "LAK phonons and phonon-limited resistivity, in the DFT code (3 atoms): 1,225 s on 32 vCPUs (AMD EPYC)."]}